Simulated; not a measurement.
{"formula": "MnIrPdAl", "space_group": "I-4m2", "property": "Mössbauer parameters", "of": {"nucleus": "193Ir"}, "method": {"name": "r²SCAN", "program": "dft", "known_error": "These runs use the DFT code's usual PAW data, as the ground state did."}, "notes": ["The hyperfine field rests on the calculated magnetic order, leaves out its orbital and dipolar parts, which can be as large, and isn't given as a value. It has hardly been tested at this nucleus, and may be several times off.", "Spin–orbit coupling is left out, which can move the gradients at and beside Ir. In our tests it moved some heavy elements' by next to nothing, and Bi's in Bi₂Se₃ by over half.", "The gradients are those of the magnetic state, whose order, uneven filling of the orbitals or slight distortion can give a site a gradient or an asymmetry that the structure's symmetry forbids.", "The remaining notes are on the crystal's structure and ground state.", "r²SCAN can give a metal moments that are too large, or that the real one lacks, and can choose the wrong order."], "caution": "The crystal's structure or ground state is in some doubt; see the notes after the results.", "values": {"sites": {"Ir": {"isomer_shift_mm_per_s": 0.02, "quadrupole_splitting_mm_per_s": 1.72, "Vzz_1e21_V_per_m2": 11.1, "asymmetry": 0, "Vzz_axis": "along c", "contact_hyperfine_field_T": null}}}, "structure": {"cell": {"a": 4.14, "c": 6.56}, "sites": [["Mn", "2a", 0, 0, 0], ["Ir", "2c", 0, 0.5, 0.25], ["Pd", "2d", 0, 0.5, 0.75], ["Al", "2b", 0, 0, 0.5]], "relaxed_in": "r²SCAN", "starting_structure": "a calculated one from the Alexandria database"}, "ground_state": {"method": "r²SCAN", "program": "dft", "energy_above_hull_meV_per_atom": 44, "magnetic_order": "antiferromagnetic"}, "notes_on_the_results": {"notes": ["The parameters are for atoms at rest. Velocities are for the γ ray of 73 keV. The splitting has the sign of eQVzz, for the ground level's tabulated quadrupole moment Q of +751 mb (Stone, IAEA, INDC(NDS)-0833, 2021).", "At Ir the calculation gives a contact hyperfine field of zero.", "By Löwdin's projections in the DFT code, Ir's d orbitals hold 8.26 electrons, and dxy + dx²−y² − (dxz + dyz)/2 − dz² is +0.01, with z along the axis of Vzz. These counts move charge from anions to cations, so they compare only between sites with like neighbours, and to about 0.03 electron. A positive imbalance makes Vzz more positive, but uneven p orbitals, which aren't counted, often outweigh it.", "The isomer shift is against Ir metal, from the density at the nucleus by a straight line that is fitted to the measured shifts of 7 sites. So few sites make the known error itself unsure, and five of them are complex ions, which we calculated in salts of our own choice.", "The remaining notes are on the crystal's structure and ground state.", "The crystal's relaxation began in space group F-43m with 4 atoms in the primitive cell, and didn't keep that symmetry.", "Against the structure on which the magnetic orders were first compared, the lowest one's relaxation strains the crystal by up to 7.5%."]}, "run_times": {"this_property": ["r²SCAN single point with electric field gradients (8 atoms, 3,528 k-points, spin-polarised): 1.8 min on 16 vCPUs (Intel Xeon).", "r²SCAN single point with electric field gradients on a coarser k-mesh as a check (8 atoms, 1,620 k-points, spin-polarised): 2.8 min on 4 vCPUs (Intel Xeon).", "r²SCAN single point (8 atoms, 720 k-points, spin-polarised): 26 s on 4 vCPUs (AMD EPYC).", "Together these used 42 vCPU-minutes."]}}